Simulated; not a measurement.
{"formula": "Tl2Ba2CaCu2O8", "space_group": "I4/mmm", "property": "sound speeds, the Debye temperature, and rough estimates of the thermal conductivity", "method": {"name": "Christoffel's equation for sound, starting from the crystal as relaxed in r²SCAN+D4", "program": "dft", "run_in": "r²SCAN+D4", "by_quantity": ["Debye temperature, longitudinal speed of sound, transverse speed of sound: r²SCAN+D4, from the elastic constants"], "in_general": "The elastic constants, from strained cells in the ground state's own method, give the speeds and the Debye temperature. Cahill's model gives the conductivity of a glass, and Slack's formula a rough one for the crystal, with no scattering calculated and the anharmonicity guessed from Poisson's ratio. In our test on 51 measured crystals, with r²SCAN's elastic constants, Slack's was typically off by a factor of 2.6, either way. The ground state's own program gives the stresses. Our own scripts fit the elastic constants to them, and apply the published formulas.", "caveats": ["The ground state's runs didn't search the filling of the open d or f shell, so a state of lower energy, perhaps with a gap, may have been missed."]}, "values": {"longitudinal_sound_speed_of_a_polycrystal_in_km/s": 4.71, "shear_sound_speed_of_a_polycrystal_in_km/s": 2.62, "Debye_mean_of_the_sound_speeds_in_km/s": 2.91, "highest_sound_speed_in_any_direction_in_km/s": 5.1, "lowest_sound_speed_in_any_direction_in_km/s": 2.39, "acoustic_impedance_of_a_polycrystal_in_MRayl": 34.8, "Debye_temperature_from_the_elastic_constants_in_K": 354, "least_lattice_thermal_conductivity_at_300_K_by_Cahill's_model_in_W/(m_K)": 0.84, "lattice_thermal_conductivity_at_300_K_by_Slack's_formula_in_W/(m_K)": null}, "structure": {"cell": {"a": 3.835, "c": 29.871}, "sites": [["Tl", "4e", 0, 0, 0.2879], ["Ba", "4e", 0, 0, 0.1167], ["Ca", "2a", 0, 0, 0], ["Cu", "4e", 0, 0, 0.4497], ["O", "4e", 0, 0, 0.2194], ["O", "4e", 0, 0, 0.3548], ["O", "8g", 0, 0.5, 0.0518]], "relaxed_in": "r²SCAN+D4", "starting_structure": "a calculated one from the Materials Project"}, "notes_on_the_results": {"notes": ["Sound, from the elastic constants by the DFT code's r²SCAN+D4: in a polycrystal 4.71 km/s lengthwise and 2.62 in shear, from a bulk modulus of 95.9 GPa, a shear modulus of 50.9 GPa and a density of 7.40 g/cm³. Its acoustic impedance is 34.8 MRayl.", "The three waves' speeds in km/s are 4.91, 3.05 and 2.39 along a; 4.44, 2.39 and 2.39 along c. Over all directions they range from 2.39 to 5.10.", "Debye temperature: 354 K, from a mean speed of 2.91 km/s, which is over the single crystal's directions and weights the slowest waves most.", "Cahill's model gives 0.84 W/(m K) at 300 K for the conductivity that its lattice would have as a glass, which is roughly the least that it could have.", "In r²SCAN+D4 it is a metal, whose electrons carry and scatter heat, so Slack's estimate is left out.", "A scan of these strained cells with the program dftd4 found no sharp step in D4."]}, "run_times": {"this_calculation": ["r²SCAN+D4 relaxation in a fixed cell for the elastic constants, 7 runs (30 atoms, 9×9×9 k-mesh, spin-polarised): from 13 min (7 steps) to 53 min (9 steps) on 16 vCPUs (Intel Xeon), summing to 4.1 h.", "dftd4, D4 dispersion coefficients under strain (30 atoms): 2 s on 4 vCPUs (AMD EPYC).", "Together these used 66 vCPU-hours."]}}